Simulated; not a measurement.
{"material": "CdS₀.₀₆₂₅Se₀.₆₂₅Te₀.₃₁₂₅/In₀.₁₂₅Ga₀.₈₇₅As₀.₁₂₅Sb₀.₈₇₅ on GaSb(110)", "family": "junctions between semiconductors of different families", "design": {"substrate": "GaSb", "face": "110", "first": "CdS0.0625Se0.625Te0.3125", "second": "In0.125Ga0.875As0.125Sb0.875"}, "junction": "CdS₀.₀₆₂₅Se₀.₆₂₅Te₀.₃₁₂₅/In₀.₁₂₅Ga₀.₈₇₅As₀.₁₂₅Sb₀.₈₇₅ on GaSb(110)", "substrate": "GaSb", "face": "110", "method": "VASP. Each layer is strained to the substrate's lattice and relaxed in r²SCAN+rVV10. Its band edges are HSE06's, plus the shift that spin–orbit coupling gives the valence edge in r²SCAN. A superlattice of the two, relaxed in r²SCAN, lines them up. An alloy's conduction edge is the centre of its lowest unfolded valley. Its valence edge comes from the centre of its cell's three top levels, split again by the standard three-band formula, with its parents' calculated splitting under this strain and the cell's own strength of spin–orbit coupling.", "check_against_measurements": {"summary": "Against 14 measured junctions between families, the barrier for holes missed by 0.38 eV on average and by up to 0.75. Ten have germanium or its tin alloy as one side, six of them from one laboratory, and all ten steps came out too large in size. Only two join a III–V to a II–VI, and both came out about 0.2 eV too small. The other two, with silicon and copper chloride, came out 0.6 eV too small, and silicon-rich layers were left out of these rules after that was seen. Ten were measured on (001), where the offset depends on the interface's make-up, and all were calculated on (110). Barriers for electrons missed by 0.34 on average, their changes were no better than predicting none, and the gaps weren't scored.", "properties": {"barrier for holes": {"bar": "missed, with values 0.38 eV off on average against a bar of 0.34, though its error in a change is 0.17 where predicting no change has 0.49", "least_change_taken_as_resolved": "0.65 eV"}}, "failed": {"barrier for electrons": "an error in a change of 0.34 eV, against a bar of 0.17 and 0.33 for predicting no change"}}, "limits": "The atoms are at rest and the interfaces abrupt. Each layer is taken as coherent and uniform, whether or not it could be grown so. This method's gaps are mostly too small, by up to about 0.3 eV in cubic III–V compounds, 0.5 in cubic II–VI ones and 0.9 in ZnO, so it can close a narrow gap that is really open. Real interfaces between families mix and dope each other, which is left out. Against the centre of the top levels in cells of 256 atoms, in r²SCAN without spin–orbit coupling, an alloy's valence edge was mostly within 0.04 eV, but up to 0.12 too low in alloys of very unlike anions, whose highest, partly localised level lay up to 0.18 above it. The small cell also mixes the valleys, so the conduction edge can lie 0.3 eV above the cell's lowest level, and is then uncertain by about 0.1.", "definition": "A barrier is the step in energy that a carrier meets in passing from the first layer into the second, as the mean of the superlattice's two interfaces. For electrons it is the second layer's conduction edge less the first's, and for holes the first layer's valence edge less the second's.", "barriers_eV": {"HSE06": {"electrons": 0.27, "holes": -0.969}, "HSE06 with spin–orbit coupling": {"electrons": 0.27, "holes": -1.017}}, "alignment_as_calculated": "of type II, with electrons in the first layer and holes in the second, whose edges lie 0.12 eV apart (within the method's error of touching), though its smaller barrier is near enough to zero for the method's error to change the type", "first_layer": {"material": "CdS0.0625Se0.625Te0.3125", "cell": "one special quasirandom structure of 32 atoms", "unstrained_a_by_Vegards_law_A": 6.229, "mean_strain_in_plane_percent": -1.93, "strain_along_growth_axis_percent": 2.04, "mean_tensile_stress_in_plane_GPa": -1.3, "mean_bond_lengths_A": {"Cd–S": 2.558, "Cd–Se": 2.646, "Cd–Te": 2.788}, "band_gap_eV": {"HSE06": 1.304, "HSE06 with spin–orbit coupling": 1.14}, "HSE06_valleys_above_conduction_edge_eV": {"Γ": [0.0], "L": [1.75, 1.75, 1.46, 1.46], "X": [2.21, 2.21, 2.01], "Δ": [2.31, 2.31, 2.12]}, "splitting_of_top_two_valence_bands_from_its_parents_under_this_strain_eV": 0.106, "small_cells_own_highest_level_above_the_valence_edge_eV": 0.051, "structure_before_relaxing": {"cell_A": [[8.639, 0.0, 0.0], [0.0, 12.218, 0.0], [0.0, 0.0, 8.913]], "symbols": ["Cd", "S", "Cd", "Se", "Cd", "Te", "Cd", "Se", "Cd", "Te", "Cd", "Te", "Cd", "Se", "Cd", "Se", "Cd", "Te", "Cd", "Se", "Cd", "Se", "Cd", "Se", "Cd", "Se", "Cd", "Te", "Cd", "Se", "Cd", "Se"], "positions_A": [[0.0, 0.0, 1.114], [0.0, 1.527, 3.342], [2.16, 3.054, 3.342], [2.16, 4.582, 1.114], [0.0, 0.0, 5.57], [0.0, 1.527, 7.798], [2.16, 3.054, 7.798], [2.16, 4.582, 5.57], [0.0, 6.109, 1.114], [0.0, 7.636, 3.342], [2.16, 9.164, 3.342], [2.16, 10.691, 1.114], [0.0, 6.109, 5.57], [0.0, 7.636, 7.798], [2.16, 9.164, 7.798], [2.16, 10.691, 5.57], [4.32, 0.0, 1.114], [4.32, 1.527, 3.342], [6.48, 3.054, 3.342], [6.48, 4.582, 1.114], [4.32, 0.0, 5.57], [4.32, 1.527, 7.798], [6.48, 3.054, 7.798], [6.48, 4.582, 5.57], [4.32, 6.109, 1.114], [4.32, 7.636, 3.342], [6.48, 9.164, 3.342], [6.48, 10.691, 1.114], [4.32, 6.109, 5.57], [4.32, 7.636, 7.798], [6.48, 9.164, 7.798], [6.48, 10.691, 5.57]]}, "structure_after_relaxing": {"cell_A": [[8.639, 0.0, 0.0], [0.0, 12.218, 0.0], [0.0, 0.0, 8.988]], "symbols": ["Cd", "S", "Cd", "Se", "Cd", "Te", "Cd", "Se", "Cd", "Te", "Cd", "Te", "Cd", "Se", "Cd", "Se", "Cd", "Te", "Cd", "Se", "Cd", "Se", "Cd", "Se", "Cd", "Se", "Cd", "Te", "Cd", "Se", "Cd", "Se"], "positions_A": [[-0.0, 0.178, 1.312], [0.0, 1.584, 3.427], [2.029, 3.142, 3.374], [2.175, 4.573, 1.126], [0.0, 0.012, 5.464], [0.0, 1.522, 7.841], [2.232, 3.172, 7.867], [2.177, 4.554, 5.618], [-0.0, 6.076, 1.022], [0.0, 7.547, 3.398], [2.266, 9.165, 3.468], [2.155, 10.64, 1.109], [0.0, 6.015, 5.719], [-0.0, 7.56, 7.835], [2.153, 9.09, 7.766], [2.153, 10.666, 5.632], [4.32, 0.146, 1.002], [4.32, 1.553, 3.401], [6.61, 3.142, 3.374], [6.464, 4.573, 1.126], [4.32, -0.038, 5.706], [4.32, 1.574, 7.802], [6.407, 3.172, 7.867], [6.462, 4.554, 5.618], [4.32, 6.147, 1.128], [4.32, 7.53, 3.397], [6.374, 9.165, 3.468], [6.485, 10.64, 1.109], [4.32, 6.093, 5.61], [4.32, 7.549, 7.836], [6.487, 9.09, 7.766], [6.486, 10.666, 5.632]]}}, "second_layer": {"material": "In0.125Ga0.875As0.125Sb0.875", "cell": "one special quasirandom structure of 32 atoms", "unstrained_a_by_Vegards_law_A": 6.104, "mean_strain_in_plane_percent": 0.08, "strain_along_growth_axis_percent": 0.07, "mean_tensile_stress_in_plane_GPa": 0.1, "mean_bond_lengths_A": {"Ga–As": 2.516, "Ga–Sb": 2.648, "In–As": 2.629, "In–Sb": 2.772}, "band_gap_eV": {"HSE06": 0.605, "HSE06 with spin–orbit coupling": 0.393}, "HSE06_valleys_above_conduction_edge_eV": {"Γ": [0.0], "L": [0.39, 0.36, 0.39, 0.39], "Δ": [0.83, 0.83, 0.79], "X": [0.91, 0.89, 0.86]}, "splitting_of_top_two_valence_bands_from_its_parents_under_this_strain_eV": 0.006, "small_cells_own_highest_level_above_the_valence_edge_eV": 0.012, "structure_before_relaxing": {"cell_A": [[8.639, 0.0, 0.0], [0.0, 12.218, 0.0], [0.0, 0.0, 8.628]], "symbols": ["In", "As", "Ga", "Sb", "Ga", "Sb", "Ga", "Sb", "Ga", "Sb", "Ga", "Sb", "Ga", "Sb", "In", "Sb", "Ga", "Sb", "Ga", "Sb", "Ga", "Sb", "Ga", "Sb", "Ga", "Sb", "Ga", "Sb", "Ga", "Sb", "Ga", "As"], "positions_A": [[0.0, 0.0, 1.079], [0.0, 1.527, 3.236], [2.16, 3.054, 3.236], [2.16, 4.582, 1.079], [0.0, 0.0, 5.393], [0.0, 1.527, 7.55], [2.16, 3.054, 7.55], [2.16, 4.582, 5.393], [0.0, 6.109, 1.079], [0.0, 7.636, 3.236], [2.16, 9.164, 3.236], [2.16, 10.691, 1.079], [0.0, 6.109, 5.393], [0.0, 7.636, 7.55], [2.16, 9.164, 7.55], [2.16, 10.691, 5.393], [4.32, 0.0, 1.079], [4.32, 1.527, 3.236], [6.48, 3.054, 3.236], [6.48, 4.582, 1.079], [4.32, 0.0, 5.393], [4.32, 1.527, 7.55], [6.48, 3.054, 7.55], [6.48, 4.582, 5.393], [4.32, 6.109, 1.079], [4.32, 7.636, 3.236], [6.48, 9.164, 3.236], [6.48, 10.691, 1.079], [4.32, 6.109, 5.393], [4.32, 7.636, 7.55], [6.48, 9.164, 7.55], [6.48, 10.691, 5.393]]}, "structure_after_relaxing": {"cell_A": [[8.639, 0.0, 0.0], [0.0, 12.218, 0.0], [0.0, 0.0, 8.639]], "symbols": ["In", "As", "Ga", "Sb", "Ga", "Sb", "Ga", "Sb", "Ga", "Sb", "Ga", "Sb", "Ga", "Sb", "In", "Sb", "Ga", "Sb", "Ga", "Sb", "Ga", "Sb", "Ga", "Sb", "Ga", "Sb", "Ga", "Sb", "Ga", "Sb", "Ga", "As"], "positions_A": [[-0.026, 0.107, 1.193], [-0.032, 1.597, 3.359], [2.075, 2.976, 3.281], [2.14, 4.553, 1.101], [-0.111, 0.028, 5.302], [-0.02, 1.576, 7.463], [2.174, 3.048, 7.534], [2.153, 4.577, 5.389], [-0.031, 6.113, 1.097], [-0.015, 7.667, 3.257], [2.178, 9.144, 3.265], [2.229, 10.718, 1.181], [-0.014, 6.091, 5.381], [-0.103, 7.589, 7.539], [2.162, 9.168, 7.534], [2.144, 10.8, 5.295], [4.348, 0.021, 1.095], [4.352, 1.527, 3.254], [6.564, 2.995, 3.264], [6.5, 4.531, 1.115], [4.433, -0.058, 5.373], [4.339, 1.497, 7.539], [6.463, 3.077, 7.547], [6.483, 4.559, 5.372], [4.35, 6.079, 1.114], [4.338, 7.64, 3.269], [6.464, 9.226, 3.34], [6.415, 10.631, 1.077], [4.331, 6.061, 5.363], [4.421, 7.557, 7.528], [6.476, 9.238, 7.43], [6.493, 10.719, 5.367]]}}, "superlattice_before_relaxing": {"cell_A": [[8.639, 0.0, 0.0], [0.0, 12.218, 0.0], [0.0, 0.0, 35.254]], "symbols": ["Cd", "S", "Cd", "Se", "Cd", "Te", "Cd", "Se", "Cd", "Te", "Cd", "Te", "Cd", "Se", "Cd", "Se", "Cd", "Te", "Cd", "Se", "Cd", "Se", "Cd", "Se", "Cd", "Se", "Cd", "Te", "Cd", "Se", "Cd", "Se", "Cd", "S", "Cd", "Se", "Cd", "Te", "Cd", "Se", "Cd", "Te", "Cd", "Te", "Cd", "Se", "Cd", "Se", "Cd", "Te", "Cd", "Se", "Cd", "Se", "Cd", "Se", "Cd", "Se", "Cd", "Te", "Cd", "Se", "Cd", "Se", "In", "As", "Ga", "Sb", "Ga", "Sb", "Ga", "Sb", "Ga", "Sb", "Ga", "Sb", "Ga", "Sb", "In", "Sb", "Ga", "Sb", "Ga", "Sb", "Ga", "Sb", "Ga", "Sb", "Ga", "Sb", "Ga", "Sb", "Ga", "Sb", "Ga", "As", "In", "As", "Ga", "Sb", "Ga", "Sb", "Ga", "Sb", "Ga", "Sb", "Ga", "Sb", "Ga", "Sb", "In", "Sb", "Ga", "Sb", "Ga", "Sb", "Ga", "Sb", "Ga", "Sb", "Ga", "Sb", "Ga", "Sb", "Ga", "Sb", "Ga", "As"], "positions_A": [[-0.0, 0.178, 1.312], [-0.0, 1.584, 3.427], [2.029, 3.142, 3.374], [2.175, 4.573, 1.126], [0.0, 0.012, 5.464], [-0.0, 1.522, 7.841], [2.232, 3.172, 7.867], [2.177, 4.554, 5.618], [-0.0, 6.076, 1.022], [-0.0, 7.547, 3.398], [2.266, 9.165, 3.468], [2.155, 10.64, 1.109], [-0.0, 6.015, 5.719], [-0.0, 7.56, 7.835], [2.153, 9.09, 7.766], [2.153, 10.666, 5.632], [4.32, 0.146, 1.002], [4.32, 1.553, 3.401], [6.61, 3.142, 3.374], [6.464, 4.573, 1.126], [4.32, 12.18, 5.706], [4.32, 1.574, 7.802], [6.407, 3.172, 7.867], [6.462, 4.554, 5.618], [4.32, 6.147, 1.128], [4.32, 7.53, 3.397], [6.374, 9.165, 3.468], [6.485, 10.64, 1.109], [4.32, 6.093, 5.61], [4.32, 7.549, 7.836], [6.487, 9.09, 7.766], [6.486, 10.666, 5.632], [-0.0, 0.178, 10.3], [-0.0, 1.584, 12.415], [2.029, 3.142, 12.362], [2.175, 4.573, 10.114], [0.0, 0.012, 14.453], [-0.0, 1.522, 16.829], [2.232, 3.172, 16.855], [2.177, 4.554, 14.607], [-0.0, 6.076, 10.01], [-0.0, 7.547, 12.386], [2.266, 9.165, 12.457], [2.155, 10.64, 10.097], [-0.0, 6.015, 14.707], [-0.0, 7.56, 16.823], [2.153, 9.09, 16.754], [2.153, 10.666, 14.62], [4.32, 0.146, 9.99], [4.32, 1.553, 12.389], [6.61, 3.142, 12.362], [6.464, 4.573, 10.114], [4.32, 12.18, 14.695], [4.32, 1.574, 16.79], [6.407, 3.172, 16.855], [6.462, 4.554, 14.607], [4.32, 6.147, 10.117], [4.32, 7.53, 12.385], [6.374, 9.165, 12.457], [6.485, 10.64, 10.097], [4.32, 6.093, 14.598], [4.32, 7.549, 16.824], [6.487, 9.09, 16.754], [6.486, 10.666, 14.62], [8.614, 0.107, 19.17], [8.607, 1.597, 21.336], [2.075, 2.976, 21.258], [2.14, 4.553, 19.078], [8.529, 0.028, 23.279], [8.62, 1.576, 25.44], [2.174, 3.048, 25.511], [2.153, 4.577, 23.366], [8.608, 6.113, 19.074], [8.624, 7.667, 21.233], [2.178, 9.144, 21.242], [2.229, 10.718, 19.158], [8.625, 6.091, 23.358], [8.537, 7.589, 25.516], [2.162, 9.168, 25.511], [2.144, 10.8, 23.272], [4.348, 0.021, 19.072], [4.352, 1.527, 21.231], [6.564, 2.995, 21.241], [6.5, 4.531, 19.092], [4.433, 12.16, 23.35], [4.339, 1.497, 25.516], [6.463, 3.077, 25.524], [6.483, 4.559, 23.349], [4.35, 6.079, 19.09], [4.338, 7.64, 21.246], [6.464, 9.226, 21.317], [6.415, 10.631, 19.054], [4.331, 6.061, 23.34], [4.421, 7.557, 25.505], [6.476, 9.238, 25.407], [6.493, 10.719, 23.344], [8.614, 0.107, 27.809], [8.607, 1.597, 29.975], [2.075, 2.976, 29.897], [2.14, 4.553, 27.716], [8.529, 0.028, 31.917], [8.62, 1.576, 34.078], [2.174, 3.048, 34.15], [2.153, 4.577, 32.005], [8.608, 6.113, 27.712], [8.624, 7.667, 29.872], [2.178, 9.144, 29.881], [2.229, 10.718, 27.797], [8.625, 6.091, 31.997], [8.537, 7.589, 34.155], [2.162, 9.168, 34.149], [2.144, 10.8, 31.911], [4.348, 0.021, 27.711], [4.352, 1.527, 29.869], [6.564, 2.995, 29.879], [6.5, 4.531, 27.731], [4.433, 12.16, 31.988], [4.339, 1.497, 34.155], [6.463, 3.077, 34.163], [6.483, 4.559, 31.987], [4.35, 6.079, 27.729], [4.338, 7.64, 29.884], [6.464, 9.226, 29.956], [6.415, 10.631, 27.693], [4.331, 6.061, 31.979], [4.421, 7.557, 34.144], [6.476, 9.238, 34.045], [6.493, 10.719, 31.983]]}, "superlattice_after_relaxing": {"cell_A": [[8.639, 0.0, 0.0], [0.0, 12.218, 0.0], [0.0, 0.0, 35.254]], "symbols": ["Cd", "S", "Cd", "Se", "Cd", "Te", "Cd", "Se", "Cd", "Te", "Cd", "Te", "Cd", "Se", "Cd", "Se", "Cd", "Te", "Cd", "Se", "Cd", "Se", "Cd", "Se", "Cd", "Se", "Cd", "Te", "Cd", "Se", "Cd", "Se", "Cd", "S", "Cd", "Se", "Cd", "Te", "Cd", "Se", "Cd", "Te", "Cd", "Te", "Cd", "Se", "Cd", "Se", "Cd", "Te", "Cd", "Se", "Cd", "Se", "Cd", "Se", "Cd", "Se", "Cd", "Te", "Cd", "Se", "Cd", "Se", "In", "As", "Ga", "Sb", "Ga", "Sb", "Ga", "Sb", "Ga", "Sb", "Ga", "Sb", "Ga", "Sb", "In", "Sb", "Ga", "Sb", "Ga", "Sb", "Ga", "Sb", "Ga", "Sb", "Ga", "Sb", "Ga", "Sb", "Ga", "Sb", "Ga", "As", "In", "As", "Ga", "Sb", "Ga", "Sb", "Ga", "Sb", "Ga", "Sb", "Ga", "Sb", "Ga", "Sb", "In", "Sb", "Ga", "Sb", "Ga", "Sb", "Ga", "Sb", "Ga", "Sb", "Ga", "Sb", "Ga", "Sb", "Ga", "Sb", "Ga", "As"], "positions_A": [[-0.036, 0.201, 1.227], [0.007, 1.433, 3.462], [2.041, 2.975, 3.332], [2.165, 4.4, 1.024], [0.003, -0.186, 5.465], [0.002, 1.335, 7.835], [2.235, 2.986, 7.843], [2.183, 4.384, 5.598], [-0.028, 5.955, 0.951], [0.007, 7.322, 3.405], [2.267, 8.936, 3.517], [2.136, 10.641, 1.305], [0.011, 5.848, 5.77], [-0.0, 7.386, 7.886], [2.152, 8.914, 7.803], [2.16, 10.472, 5.66], [4.352, 0.082, 1.033], [4.33, 1.397, 3.491], [6.618, 2.964, 3.41], [6.479, 4.357, 1.098], [4.331, 11.983, 5.769], [4.324, 1.382, 7.862], [6.41, 2.984, 7.865], [6.468, 4.4, 5.638], [4.356, 6.01, 1.073], [4.331, 7.323, 3.404], [6.392, 8.956, 3.373], [6.509, 10.541, 1.034], [4.322, 5.931, 5.652], [4.326, 7.385, 7.869], [6.494, 8.929, 7.744], [6.489, 10.457, 5.565], [-0.005, -0.002, 10.298], [0.001, 1.41, 12.407], [2.037, 2.968, 12.352], [2.178, 4.391, 10.1], [-0.005, -0.214, 14.409], [0.004, 1.439, 16.697], [2.273, 3.073, 16.894], [2.183, 4.39, 14.598], [0.002, 5.901, 10.072], [-0.0, 7.344, 12.471], [2.264, 8.961, 12.456], [2.157, 10.469, 10.125], [0.001, 5.84, 14.836], [0.002, 7.466, 16.941], [2.174, 9.036, 16.857], [2.155, 10.466, 14.611], [4.328, -0.029, 10.069], [4.324, 1.371, 12.48], [6.608, 2.967, 12.348], [6.466, 4.394, 10.108], [4.323, 11.97, 14.777], [4.315, 1.343, 16.929], [6.364, 3.05, 16.856], [6.46, 4.395, 14.582], [4.322, 5.965, 10.144], [4.326, 7.342, 12.42], [6.381, 8.976, 12.473], [6.486, 10.45, 10.107], [4.321, 5.928, 14.657], [4.321, 7.412, 16.905], [6.468, 9.046, 16.944], [6.486, 10.451, 14.66], [8.645, 0.144, 19.205], [8.609, 1.77, 21.28], [2.074, 3.154, 21.272], [2.148, 4.713, 19.117], [8.528, 0.219, 23.253], [8.616, 1.754, 25.427], [2.167, 3.227, 25.525], [2.145, 4.745, 23.378], [8.63, 6.242, 19.095], [8.616, 7.864, 21.203], [2.175, 9.337, 21.205], [2.239, 10.75, 19.014], [8.615, 6.257, 23.306], [8.528, 7.76, 25.464], [2.154, 9.342, 25.485], [2.14, 10.985, 23.243], [4.316, 0.102, 19.073], [4.34, 1.702, 21.17], [6.558, 3.184, 21.192], [6.489, 4.717, 19.051], [4.429, 12.349, 23.307], [4.332, 1.683, 25.476], [6.461, 3.256, 25.527], [6.48, 4.713, 23.333], [4.328, 6.219, 19.12], [4.336, 7.836, 21.231], [6.457, 9.423, 21.377], [6.4, 10.758, 19.119], [4.328, 6.219, 23.303], [4.414, 7.726, 25.47], [6.468, 9.412, 25.41], [6.491, 10.91, 23.376], [8.61, 0.275, 27.795], [8.604, 1.774, 29.96], [2.075, 3.152, 29.906], [2.133, 4.733, 27.723], [8.532, 0.222, 31.914], [8.614, 1.663, 34.144], [2.149, 3.147, 34.113], [2.143, 4.756, 32.017], [8.603, 6.291, 27.66], [8.625, 7.855, 29.801], [2.182, 9.326, 29.884], [2.229, 10.888, 27.784], [8.631, 6.277, 31.902], [8.529, 7.701, 34.074], [2.143, 9.274, 34.108], [2.145, 10.989, 31.925], [4.34, 0.199, 27.66], [4.347, 1.703, 29.812], [6.556, 3.174, 29.9], [6.494, 4.711, 27.736], [4.431, 12.359, 31.933], [4.34, 1.682, 34.079], [6.485, 3.188, 34.154], [6.492, 4.747, 32.014], [4.344, 6.258, 27.702], [4.333, 7.806, 29.862], [6.457, 9.397, 29.929], [6.403, 10.809, 27.682], [4.325, 6.241, 31.97], [4.429, 7.72, 34.13], [6.496, 9.332, 33.89], [6.493, 10.912, 31.939]]}, "run_times": ["r²SCAN+rVV10 relaxation of a strained layer in VASP, 2 runs (32 atoms): 3,133 to 3,617 s each on 16 vCPUs (Intel Xeon).", "r²SCAN and HSE06 levels of a strained layer in VASP, 2 runs (32 atoms): 2,488 to 3,036 s each on 16 vCPUs (AMD EPYC, Intel Xeon).", "r²SCAN levels of a strained layer, without and with spin–orbit coupling, in VASP, 2 runs (32 atoms): 952 to 1,096 s each on 16 vCPUs (AMD EPYC, Intel Xeon).", "r²SCAN relaxation of the superlattice in VASP (128 atoms): 2,947 s on 60 vCPUs (Intel Xeon)."]}